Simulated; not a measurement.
{"material": "amorphous Mg₀.₇Hf₀.₃O₁.₁₁N₀.₁₂ on 4H-SiC", "family": "amorphous insulators on GaN and silicon carbide", "design": {"channel": "4H-SiC", "host": "Mg", "guest": "Hf", "share": 0.3, "nitrogen": 0.1}, "what": "one cell of amorphous Mg₀.₇Hf₀.₃O₁.₁₁N₀.₁₂", "formula": "Hf16Mg37N6O60", "method": "Quenched from the melt with the learned potential PET-MAD, which also gave the vibrations, and relaxed with its cell in r²SCAN (our DFT code). The gap with vibrations is from one snapshot, so its difference from the gap at rest is noisy. A gap is at Γ. It passes over one filled level for every 20 anions, and up to as many empty ones that are spread over fewer than ten atoms. The optical permittivity is from r²SCAN in VASP.", "check_against_measurements": {"summary": "Barriers for holes were compared with 18 photoemission values from three groups, mostly of simple oxides on GaN. A change of insulator within one group's values was 0.63 eV off, against 1.03 eV for predicting no change, but among the metal oxides alone it was hardly better than predicting no change. Barriers for electrons failed the same check (1.6 eV off, no better than no change), and oxynitrides, the interface's own dipole and the other properties are unchecked.", "properties": {"barrier for holes": {"bar": "missed, with an error in a change of 0.63 eV, where 0.5 was allowed and predicting no change gives 1.03", "least_change_taken_as_resolved": "0.65 eV"}}, "failed": {"barrier for electrons": "an error in a change of 1.63 eV, against a bar of 0.50 and 1.60 for predicting no change"}}, "known_limit": "Against 12 measured cases on GaN and SiC, ten of this method's conduction edges were within about 0.8 eV, as often high as low. MgO's was about 3 eV too low, and that of an oxide of Al and Ti 1.5 eV too high. So a change in the barrier for electrons between insulators was no better than predicting none.", "caveats": ["By our own rule, a cell is partly crystallised if its cations' strongest Bragg peak is over half a perfect crystal's. Glassy ones have 0.15 to 0.4 of it, and some lie between.", "The hybrid's gaps of these glasses can miss those of real films by about 2 eV either way. Silica's is 9.9 eV against a measured 8.9 (Afanas'ev and Stesmans, 2000), and MgO's barriers on GaN are 2.3 eV for holes and 0.1 for electrons, against a measured 1.2 and 2.8 (Supardan and colleagues, 2019)."], "quench_ps": 13.8, "partly_crystallised": false, "density_g_cm3": 5.355, "optical_permittivity_zz": 3.369, "gap_ev": {"r2scan": 3.606, "hse06": 4.454, "dielectric_dependent_pbe0": 5.581, "dielectric_dependent_pbe0_with_vibrations": 5.045}, "cations": {"Hf": {"anions_around": 5.75, "median_bond_angstrom": 2.086}, "Mg": {"anions_around": 4.568, "median_bond_angstrom": 2.023}}, "largest_force_left_ev_angstrom": 0.027, "structure_from_learned_potential": {"lattice_angstrom": [[11.405, 0.0, 0.0], [0.0, 11.405, 0.0], [0.0, 0.0, 11.405]], "sites_fractional": [["Mg", 0.0349, 0.7208, 0.9238], ["Mg", 0.8253, 0.9579, 0.872], ["Mg", 0.0572, 0.4155, 0.0529], ["Hf", 0.4269, 0.0319, 0.6012], ["Mg", 0.8144, 0.7043, 0.6935], ["O", 0.7782, 0.334, 0.4536], ["O", 0.9084, 0.3194, 0.8505], ["O", 0.2006, 0.2882, 0.0187], ["Mg", 0.4042, 0.3663, 0.6537], ["Mg", 0.6131, 0.1667, 0.0587], ["O", 0.2722, 0.9413, 0.9437], ["Mg", 0.165, 0.8166, 0.4167], ["O", 0.4059, 0.1424, 0.9156], ["N", 0.3505, 0.3916, 0.8259], ["Mg", 0.824, 0.3349, 0.023], ["Mg", 0.5024, 0.392, 0.9385], ["O", 0.2862, 0.0663, 0.1746], ["Hf", 0.1398, 0.9438, 0.8222], ["O", 0.2931, 0.4253, 0.5294], ["Mg", 0.7524, 0.9707, 0.3982], ["O", 0.2839, 0.8525, 0.2923], ["O", 0.6477, 0.6835, 0.6599], ["O", 0.1087, 0.48, 0.7166], ["Mg", 0.2122, 0.9212, 0.1306], ["O", 0.1224, 0.9781, 0.4351], ["O", 0.9619, 0.1886, 0.3394], ["Mg", 0.2717, 0.7628, 0.9728], ["O", 0.2344, 0.6874, 0.5133], ["Mg", 0.0609, 0.6611, 0.1681], ["N", 0.0477, 0.4393, 0.443], ["O", 0.9279, 0.7674, 0.5653], ["O", 0.8903, 0.6652, 0.8441], ["Mg", 0.4436, 0.991, 0.172], ["O", 0.5306, 0.4733, 0.5953], ["O", 0.4067, 0.1952, 0.6757], ["O", 0.0936, 0.5462, 0.9267], ["O", 0.6541, 0.2282, 0.661], ["O", 0.7152, 0.8051, 0.435], ["Hf", 0.5474, 0.1348, 0.3656], ["Mg", 0.7531, 0.266, 0.79], ["O", 0.8777, 0.4884, 0.9913], ["Mg", 0.6477, 0.6436, 0.4926], ["Mg", 0.5626, 0.3412, 0.221], ["Mg", 0.0816, 0.1592, 0.0669], ["Mg", 0.3383, 0.2261, 0.1369], ["Mg", 0.5393, 0.5773, 0.7323], ["Hf", 0.2674, 0.2364, 0.8582], ["Hf", 0.9512, 0.4967, 0.8212], ["Mg", 0.7118, 0.0587, 0.6482], ["O", 0.454, 0.8514, 0.5994], ["O", 0.0362, 0.0145, 0.6905], ["O", 0.7668, 0.885, 0.7264], ["O", 0.4949, 0.6864, 0.4191], ["Hf", 0.157, 0.5738, 0.3976], ["O", 0.5428, 0.0089, 0.7645], ["O", 0.2664, 0.9655, 0.6823], ["Mg", 0.0946, 0.2996, 0.326], ["Hf", 0.2512, 0.5396, 0.8206], ["O", 0.9876, 0.8932, 0.9142], ["O", 0.4394, 0.3714, 0.098], ["O", 0.7152, 0.1042, 0.3041], ["O", 0.3225, 0.5955, 0.9831], ["Hf", 0.5112, 0.6741, 0.9988], ["Hf", 0.8834, 0.4542, 0.5113], ["O", 0.6275, 0.2671, 0.91], ["Hf", 0.9428, 0.8883, 0.1026], ["Mg", 0.8272, 0.2238, 0.2401], ["O", 0.0578, 0.0102, 0.1596], ["O", 0.4826, 0.7931, 0.8606], ["O", 0.7979, 0.9586, 0.0452], ["O", 0.499, 0.1592, 0.1932], ["Mg", 0.5492, 0.8548, 0.4527], ["O", 0.8283, 0.1083, 0.7877], ["Mg", 0.5345, 0.1838, 0.7876], ["O", 0.3093, 0.5879, 0.3046], ["Mg", 0.9086, 0.9235, 0.6253], ["Hf", 0.1361, 0.3498, 0.5858], ["N", 0.5229, 0.3036, 0.3908], ["Mg", 0.8005, 0.64, 0.9985], ["Mg", 0.9986, 0.0249, 0.3278], ["O", 0.8418, 0.0391, 0.5261], ["O", 0.4698, 0.6005, 0.1592], ["Mg", 0.2592, 0.0285, 0.3414], ["O", 0.9635, 0.2773, 0.1123], ["Hf", 0.8834, 0.7426, 0.4026], ["Hf", 0.3136, 0.4875, 0.157], ["O", 0.1768, 0.2229, 0.4637], ["Hf", 0.4475, 0.9628, 0.9122], ["N", 0.1641, 0.2246, 0.7116], ["Hf", 0.4192, 0.7378, 0.2651], ["O", 0.8517, 0.5139, 0.6723], ["O", 0.5976, 0.0193, 0.5131], ["O", 0.3638, 0.6173, 0.7066], ["O", 0.5698, 0.5444, 0.8991], ["Mg", 0.34, 0.2844, 0.4142], ["O", 0.5601, 0.9972, 0.0381], ["O", 0.9171, 0.7165, 0.0952], ["Mg", 0.5913, 0.8353, 0.7174], ["O", 0.8017, 0.5864, 0.4278], ["O", 0.5397, 0.8818, 0.2707], ["O", 0.4031, 0.8162, 0.0853], ["O", 0.0972, 0.1089, 0.9004], ["Mg", 0.6618, 0.8859, 0.1279], ["O", 0.1308, 0.7833, 0.0702], ["O", 0.6645, 0.7321, 0.0499], ["Hf", 0.9947, 0.1811, 0.7637], ["O", 0.2673, 0.3366, 0.2596], ["O", 0.7068, 0.2942, 0.1386], ["Mg", 0.3047, 0.7775, 0.6623], ["O", 0.8845, 0.8946, 0.2873], ["Mg", 0.8756, 0.1964, 0.4857], ["O", 0.1346, 0.5097, 0.174], ["Mg", 0.6229, 0.3404, 0.5308], ["O", 0.181, 0.7624, 0.8153], ["Mg", 0.162, 0.08, 0.5732], ["Mg", 0.3912, 0.5788, 0.5249], ["N", 0.0508, 0.699, 0.3405], ["O", 0.9565, 0.2847, 0.6125], ["N", 0.3842, 0.0869, 0.4399]]}, "structure_after_r2scan": {"lattice_angstrom": [[11.465, 0.157, 0.463], [0.157, 11.505, 0.262], [0.463, 0.262, 11.308]], "sites_fractional": [["Mg", 0.0392, 0.7184, 0.9223], ["Mg", 0.8222, 0.9501, 0.8778], ["Mg", 0.0548, 0.4173, 0.057], ["Hf", 0.426, 0.0316, 0.5998], ["Mg", 0.8117, 0.7047, 0.6994], ["O", 0.7904, 0.3377, 0.4446], ["O", 0.8961, 0.3228, 0.8509], ["O", 0.197, 0.2802, 0.0168], ["Mg", 0.4091, 0.3654, 0.6412], ["Mg", 0.6253, 0.1614, 0.0523], ["O", 0.2683, 0.9404, 0.9419], ["Mg", 0.1583, 0.821, 0.4219], ["O", 0.3985, 0.1358, 0.9131], ["N", 0.3517, 0.3888, 0.8184], ["Mg", 0.8299, 0.3365, 0.0202], ["Mg", 0.4968, 0.3884, 0.9275], ["O", 0.2902, 0.0652, 0.1729], ["Hf", 0.1379, 0.9471, 0.8278], ["O", 0.2938, 0.4286, 0.528], ["Mg", 0.7553, 0.9736, 0.407], ["O", 0.2841, 0.8532, 0.2946], ["O", 0.6507, 0.6836, 0.6583], ["O", 0.1146, 0.4831, 0.7167], ["Mg", 0.2156, 0.9215, 0.1306], ["O", 0.1193, 0.9828, 0.4405], ["O", 0.9739, 0.1948, 0.3391], ["Mg", 0.2729, 0.7614, 0.9693], ["O", 0.2329, 0.6959, 0.5231], ["Mg", 0.0615, 0.6574, 0.178], ["N", 0.0508, 0.4436, 0.4505], ["O", 0.9242, 0.7725, 0.5654], ["O", 0.8963, 0.6684, 0.8462], ["Mg", 0.4485, 0.9983, 0.1772], ["O", 0.5369, 0.4773, 0.5836], ["O", 0.4055, 0.1953, 0.6714], ["O", 0.0934, 0.5463, 0.9263], ["O", 0.6578, 0.2292, 0.6544], ["O", 0.7102, 0.8064, 0.431], ["Hf", 0.5548, 0.1373, 0.3605], ["Mg", 0.748, 0.2675, 0.7842], ["O", 0.8818, 0.4905, 0.9993], ["Mg", 0.6456, 0.6442, 0.4911], ["Mg", 0.5563, 0.3416, 0.2067], ["Mg", 0.0757, 0.1597, 0.072], ["Mg", 0.3366, 0.2264, 0.129], ["Mg", 0.5377, 0.5751, 0.7235], ["Hf", 0.267, 0.2354, 0.8532], ["Hf", 0.9531, 0.5006, 0.8232], ["Mg", 0.7084, 0.0553, 0.6541], ["O", 0.4558, 0.8525, 0.599], ["O", 0.0321, 0.0166, 0.6971], ["O", 0.7644, 0.8849, 0.7333], ["O", 0.4926, 0.6856, 0.4139], ["Hf", 0.1597, 0.5824, 0.4204], ["O", 0.5412, 0.0072, 0.7592], ["O", 0.2626, 0.9697, 0.6782], ["Mg", 0.1025, 0.3064, 0.3342], ["Hf", 0.2528, 0.5377, 0.8204], ["O", 0.9845, 0.8855, 0.9161], ["O", 0.4349, 0.3724, 0.0906], ["O", 0.7265, 0.1095, 0.3072], ["O", 0.3221, 0.5925, 0.98], ["Hf", 0.5137, 0.6681, 0.9888], ["Hf", 0.8835, 0.4529, 0.5164], ["O", 0.614, 0.2604, 0.9025], ["Hf", 0.9468, 0.8871, 0.1105], ["Mg", 0.832, 0.2368, 0.2467], ["O", 0.0588, 0.0077, 0.1595], ["O", 0.4781, 0.7922, 0.8567], ["O", 0.7988, 0.9532, 0.0553], ["O", 0.5043, 0.1593, 0.19], ["Mg", 0.5438, 0.854, 0.4403], ["O", 0.8199, 0.1074, 0.7972], ["Mg", 0.5296, 0.1812, 0.7828], ["O", 0.2998, 0.5909, 0.3027], ["Mg", 0.914, 0.9257, 0.6283], ["Hf", 0.1351, 0.3495, 0.5925], ["N", 0.5239, 0.3036, 0.3868], ["Mg", 0.8111, 0.6438, 0.013], ["Mg", 0.9992, 0.0288, 0.3318], ["O", 0.8442, 0.0393, 0.527], ["O", 0.4689, 0.5969, 0.1548], ["Mg", 0.2619, 0.0271, 0.3434], ["O", 0.9583, 0.2801, 0.1112], ["Hf", 0.8838, 0.7453, 0.4064], ["Hf", 0.3105, 0.4901, 0.156], ["O", 0.1812, 0.2263, 0.471], ["Hf", 0.4462, 0.9593, 0.9172], ["N", 0.1574, 0.224, 0.7208], ["Hf", 0.4171, 0.7356, 0.2604], ["O", 0.8575, 0.5172, 0.6786], ["O", 0.6, 0.0214, 0.5108], ["O", 0.3667, 0.6189, 0.7019], ["O", 0.566, 0.5386, 0.8886], ["Mg", 0.3414, 0.2832, 0.411], ["O", 0.5612, 0.9951, 0.0306], ["O", 0.9121, 0.7158, 0.1175], ["Mg", 0.5901, 0.8346, 0.7105], ["O", 0.806, 0.5879, 0.4328], ["O", 0.5369, 0.8736, 0.2596], ["O", 0.4007, 0.8127, 0.0793], ["O", 0.0789, 0.1012, 0.9106], ["Mg", 0.6568, 0.8741, 0.1165], ["O", 0.1276, 0.7849, 0.0749], ["O", 0.6622, 0.7272, 0.0347], ["Hf", 0.9863, 0.1776, 0.7764], ["O", 0.2698, 0.3348, 0.2592], ["O", 0.7065, 0.289, 0.1317], ["Mg", 0.3044, 0.7805, 0.6629], ["O", 0.8937, 0.8988, 0.2985], ["Mg", 0.8818, 0.198, 0.4919], ["O", 0.134, 0.5046, 0.168], ["Mg", 0.6286, 0.3397, 0.5153], ["O", 0.1858, 0.7659, 0.8169], ["Mg", 0.1598, 0.0798, 0.5748], ["Mg", 0.392, 0.581, 0.5243], ["N", 0.0563, 0.7009, 0.3493], ["O", 0.9536, 0.2823, 0.6179], ["N", 0.3886, 0.0789, 0.4335]]}, "run_times": ["r²SCAN and HSE06 on the channel's crystal in our DFT code (8 atoms): 8 s on 16 vCPUs (Intel Xeon).", "melt, quench and vibrations of the glass with PET-MAD, 6 runs (119 atoms): 2,319 to 2,494 s each on 4 vCPUs (AMD EPYC).", "r²SCAN relaxation of the glass in our DFT code, 6 runs (119 atoms): 275 to 1,080 s each on 16 vCPUs (Intel Xeon).", "levels of the glass in our DFT code, once with HSE06 and twice with dielectric-dependent PBE0, 6 runs (119 atoms): 755 to 1,123 s each on 16 vCPUs (Intel Xeon).", "melt and quench of the insulator on the channel with PET-MAD, 10 runs (291 atoms): 628 to 1,644 s each on 16 vCPUs (AMD EPYC, Intel Xeon).", "r²SCAN relaxation of the stack in our DFT code, 10 runs (387 atoms): 293 to 510 s each on 16 vCPUs (Intel Xeon)."]}